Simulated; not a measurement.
{"formula": "FeTe2", "space_group": "C2/m", "property": "Bader charges", "method": {"name": "r²SCAN, with Bader's analysis of the density", "program": "our DFT code", "known_error": "In our tests on over 100 crystals, our DFT code's and VASP's mean charges of an element differed by 0.01 e in the median, and by about 0.3 e at most, in perchlorates, where our DFT code's match a calculation with all the electrons."}, "notes": ["Sites are numbered by element in the order of the structure's list, and are given only where an element's atoms differ by 0.05 e or more.", "A Bader charge is not an oxidation state: in a salt it's usually smaller, and in an alloy it also counts how the atoms share the space.", "Our own script averages the atoms' charges, and gives any maximum of the density on a bond between two like atoms of a non-metal or metalloid to those atoms.", "Electrons between the atoms, as in an electride, count as an atom's unless the density has a maximum there.", "The values leave out spin–orbit coupling.", "The remaining notes are on the crystal's structure and ground state.", "r²SCAN can give a metal moments that are too large, or that the real one lacks, and can choose the wrong order."], "caution": "The crystal's structure or ground state is in some doubt; see the notes after the results.", "structure": {"cell": {"a": 20.41, "b": 3.938, "c": 5.691, "beta": 93.84}, "sites": [["Fe", "2a", 0, 0, 0], ["Fe", "4i", 0.3424, 0, 0.4557], ["Te", "4i", 0.1207, 0, 0.8375], ["Te", "4i", 0.2086, 0, 0.2816], ["Te", "4i", 0.4571, 0, 0.691]], "relaxed_in": "r²SCAN", "starting_structure": "a calculated one from the Alexandria database"}, "values": {"mean_charges_e": {"Fe": 0.67, "Te": -0.33}, "charges_of_unlike_sites_e": {"Te1": -0.37, "Te2": -0.31, "Te3": -0.32}, "mean_basin_volumes_Å3": {"Fe": 13.1, "Te": 31.5}}, "ground_state": {"method": "r²SCAN", "program": "our DFT code", "energy_above_hull_meV_per_atom": 55, "magnetic_order": "antiferromagnetic"}, "notes_on_the_results": {"notes": ["The remaining notes are on the crystal's structure and ground state.", "Another structure of this formula, one from the Materials Project in space group Pnnm, lies 30 meV per atom below the crystal."]}, "run_times": {"this_property": ["Our DFT code, r²SCAN single point with Bader charges (18 atoms, 196 k-points, spin-polarised): 1.9 min on 16 vCPUs (Intel Xeon)."]}}